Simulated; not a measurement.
{"series": "Interstitial He at the dislocations of diamond", "what_changes": "the dislocation", "about": "These values are gathered from the members' own records, and the series may have further members that aren't given here. A pair of members is compared in the methods that have both. The methods disagree on it if two put it in opposite orders, each by more than any stated margin, and it's otherwise too close to tell if one is within that margin. Signs are counted likewise. A percentage is null where the mean size is within the margin. Agreement between methods doesn't show that they're right.", "quantities": [{"quantity": "the binding energy at the best place found, with the Fermi level at mid-gap unless a note says otherwise, in eV (positive for attraction)", "methods_and_checks": ["Plane-wave PAW DFT, on periodic arrays of dislocations 1 to 4 nm apart. r²SCAN relaxed the structures, and the other methods are single points. This kind of calculation missed its small check against measurements. In Si, r²SCAN binds neutral O 44% and neutral B 90% more strongly than measured, and neutral Au 53% more weakly, though measurements average over sites. A weaker check of sites, mostly against images of nitride alloys, passed with 9 of 10: in eight cases in GaN, AlN and diamond (four from one experiment) r²SCAN puts the solute on the observed side of the core, as its size alone would, and in GaN it picks the dislocation that gathers more Al, but not the one that gathers more Mg. Binding energies in other hosts, and the charge levels, are unchecked."], "members": [{"member": "30° Shockley partial", "r²SCAN": 3.46, "HSE06": 3.41, "dielectric-dependent r²SCAN hybrid": 3.49}, {"member": "90° Shockley partial (double period)", "r²SCAN": 2.78, "HSE06": 2.72, "dielectric-dependent r²SCAN hybrid": 2.79}, {"member": "Frank partial of interstitial type", "r²SCAN": 3.21, "HSE06": 3.15, "dielectric-dependent r²SCAN hybrid": 3.26}, {"member": "perfect 60° dislocation (glide set)", "r²SCAN": 3.87, "HSE06": 3.8, "dielectric-dependent r²SCAN hybrid": 3.89}, {"member": "Lomer edge dislocation", "note": "Its record lists doubts.", "r²SCAN": 3.51, "HSE06": 3.42, "dielectric-dependent r²SCAN hybrid": 3.51}], "agreement": {"margin": 0.03, "all methods": {"on_each_member's_sign": {"agree": 5, "disagree": 0}, "on_each_pair's_order": {"agree": 9, "disagree": 0, "too_close_to_tell": 1}}, "HSE06 against r²SCAN": {"on_each_member's_sign": {"agree": 5, "disagree": 0}, "on_each_pair's_order": {"agree": 9, "disagree": 0, "too_close_to_tell": 1}, "mean_difference": -0.066, "mean_absolute_difference_as_percent_of_the_mean_size": 2.0, "mean_absolute_difference_in_changes_between_members_as_percent_of_their_mean_size": 3.6}, "dielectric-dependent r²SCAN hybrid against r²SCAN": {"on_each_member's_sign": {"agree": 5, "disagree": 0}, "on_each_pair's_order": {"agree": 9, "disagree": 0, "too_close_to_tell": 1}, "mean_difference": 0.022, "mean_absolute_difference_as_percent_of_the_mean_size": 0.7, "mean_absolute_difference_in_changes_between_members_as_percent_of_their_mean_size": 4.8}}}]}